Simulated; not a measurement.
{"formula": "Y2Ir2O7", "space_group": "Fd-3m", "property": "phonon-limited electrical resistivity", "method": {"name": "An attempt at harmonic phonons and their coupling to the electrons by linear response in r²SCAN, without spin–orbit coupling, and then at the Boltzmann equation, whose result our own script scales to the converged plasma energy", "program": "dft", "known_error": "In our tests it gave 0.35 to 1.6 times the measured resistivities of 37 compounds, and typically 0.85 times."}, "notes": ["Spin–orbit coupling is left out, which may matter with Ir.", "The remaining notes are on the crystal's structure and ground state.", "Without a U, r²SCAN can turn an insulating oxide or halide with moments into a metal.", "The magnetic orders were compared without spin–orbit coupling, which is strong on Ir, and can change which is lowest.", "r²SCAN can give a metal moments that are too large, or that the real one lacks, and can choose the wrong order."], "caution": "Some of these results are doubtful; see the notes after them.", "structure": {"origin_choice": 2, "cell": {"a": 10.164}, "sites": [["Y", "16c", 0, 0, 0], ["Ir", "16d", 0.5, 0.5, 0.5], ["O", "8a", 0.125, 0.125, 0.125], ["O", "48f", 0.4128, 0.125, 0.125]], "relaxed_in": "r²SCAN", "starting_structure": "a calculated one from the Materials Project"}, "values": {"resistivity_300K_microohm_cm": null}, "ground_state": {"method": "r²SCAN", "program": "dft", "energy_above_hull_meV_per_atom": 0, "magnetic_order": "ferromagnetic"}, "notes_on_the_results": {"notes": ["No value is given. The ground state has moments, which a run in PBEsol didn't keep, and this calculation is of the crystal without them.", "It is a semimetal or a poor metal, with a plasma energy of 0.8 eV in r²SCAN, whose few carriers depend too much on the functional and the mesh. Its Fermi surface has features that are too fine for the mesh. The run's numbers follow all the same. They may be far off.", "The DFT code relaxed the crystal again in r²SCAN, where its volume is 0.2% smaller. Linear response gave its harmonic phonons and their coupling to the electrons, on a mesh that stands for a supercell 14 Å wide. The electrons' smearing of 0.4 eV, with which the phonons were calculated, can hide a weak charge-density wave. For the sums over the Fermi surface, the phonons and their coupling were interpolated onto a much denser mesh.", "By the Boltzmann equation, phonons give a perfect crystal 389 μΩ cm at 300 K.", "Carriers, in r²SCAN: a plasma energy of 0.81 eV, 0.52 states per eV per atom at the Fermi level, and a root mean square speed of 0.08 × 10⁶ m/s. The density of states is averaged over much less than 0.1 eV, and a mean over that range differs from it.", "Scattering: λ = 0.30, and λ_tr = 0.30 with each collision counted by how much it turns the current. Half of λ_tr comes from phonons under 36.1 meV. The lifetime, by Drude's formula, is 19.1 fs.", "In μΩ cm, the resistivity is 1207 λ_tr over the square of the plasma energy in eV, times 0.83 for how fully 300 K excites the phonons, and times 0.85 for the rest: the current favours the states that scatter least, and the bands change within kT of the Fermi level. With only the temperature and the phonons' excitation changed, as in Ziman's formula, it rises by 0.446% per K at 300 K, and falls to 27 μΩ cm at 77 K, where that formula errs high. Half of the resistivity at 77 K comes from phonons under 19.0 meV.", "The mean free path, weighted by the current, is 1.45 nm. That is so short that a real crystal's resistivity would begin to saturate, below this value. A square wire 8 nm wide along an edge of the cubic cell would have 447 μΩ cm, if its walls scatter every electron diffusely. Wires in other directions may differ: in our two tests on cubic metals, they gave up to 7% more in NiAl, and about twice as much in ReO₃.", "By Drude's formula, the resistivity is scaled from the plasma energy on the Fermi surface's mesh to the converged one. The mean free path isn't scaled, and its change with the mesh isn't given. With an eighth of the points on the mesh for the Fermi surface, the resistivity comes out 40% higher, and the wire's differs by 20%. The density of states on the mesh for the Fermi surface is 29% below the converged one, so λ is probably about as much too low. The figure that is given for the states at the Fermi level is the converged one, and not the mesh's. The phonons' own mesh wasn't refined.", "The remaining notes are on the crystal's structure and ground state.", "The Ir ions lie on a symmetry axis and, by a rough count from the net moment, may have their d level partly filled, and no run started from a Jahn–Teller distortion that alternates from ion to ion. So r²SCAN could have missed a gap that needs such a distortion, or an order of the orbitals or charges.", "Spin–orbit coupling takes the ground state's density of states at the Fermi level from 0.25 to 0.39 per eV per atom.", "Spin–orbit coupling takes the ground state's largest spin moment from 0.50 to 0.26 μB."]}, "run_times": {"this_property": ["r²SCAN single point, 2 runs (22 atoms): 10 s (4×4×4 k-mesh) and 14 s (7×7×7 k-mesh) on 4 vCPUs (AMD EPYC).", "r²SCAN relaxation (22 atoms, 6×6×6 k-mesh, 5 steps): 11 s on 16 vCPUs (AMD EPYC).", "r²SCAN DFPT electron–phonon coupling with its ground state, Boltzmann resistivity and Eliashberg equations (22 atoms, 4×4×4 k-mesh, 2×2×2 q-mesh, 12×12×12 fine k- and q-mesh): 76 min on 60 vCPUs (Intel Xeon).", "Together these used 76 vCPU-hours."]}}